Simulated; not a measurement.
{"formula": "C6H9N15O4", "space_group": "P-1", "property": "electric field gradients and quadrupole couplings", "method": {"name": "r²SCAN+rVV10", "program": "dft", "known_error": "In our tests on 74 crystals, 83 quadrupole couplings of various elements lay typically 10% from the measured ones, and within 25% four times in five, though small ones can be far off."}, "notes": ["The gradients are for atoms at rest. Vzz is the tensor's principal value of largest size. A coupling is the size of eQVzz/h, for the isotope's tabulated quadrupole moment Q (Stone, IAEA, INDC(NDS)-0833, 2021). A site's number counts its element's sites in the structure's order.", "Our tests had no ²H, and no ¹⁴N in a molecule. Where water or a CH₃, NH₃ or NH₄ group turns, a measured coupling is an average, and can be far smaller."], "caution": "Some of these results are doubtful; see the notes after them.", "structure": {"cell": {"a": 6.176, "b": 9.284, "c": 11.095, "alpha": 87.82, "beta": 81.42, "gamma": 82.85}, "sites": [["C", "2i", 0.0095, 0.2165, 0.0448], ["C", "2i", 0.1481, 0.262, 0.5931], ["C", "2i", 0.1718, 0.7716, 0.2589], ["C", "2i", 0.1764, 0.4089, 0.5711], ["C", "2i", 0.2595, 0.2008, 0.4839], ["C", "2i", 0.3262, 0.6653, 0.9096], ["H", "2i", 0.0923, 0.3722, 0.9081], ["H", "2i", 0.0987, 0.086, 0.707], ["H", "2i", 0.1864, 0.0281, 0.0965], ["H", "2i", 0.2242, 0.8279, 0.704], ["H", "2i", 0.3081, 0.5884, 0.3655], ["H", "2i", 0.3193, 0.14, 0.9813], ["H", "2i", 0.3714, 0.916, 0.7815], ["H", "2i", 0.3684, 0.4419, 0.1092], ["H", "2i", 0.4224, 0.3234, 0.2311], ["O", "2i", 0.0163, 0.505, 0.7528], ["O", "2i", 0.169, 0.6467, 0.6127], ["O", "2i", 0.2286, 0.9643, 0.5312], ["O", "2i", 0.3595, 0.0211, 0.3451], ["N", "2i", 0.0185, 0.6664, 0.0261], ["N", "2i", 0.0423, 0.1923, 0.6919], ["N", "2i", 0.1168, 0.5271, 0.65], ["N", "2i", 0.1842, 0.1191, 0.0413], ["N", "2i", 0.1844, 0.7848, 0.8791], ["N", "2i", 0.2197, 0.8831, 0.7824], ["N", "2i", 0.2277, 0.5902, -0.0006], ["N", "2i", 0.2697, 0.8437, 0.165], ["N", "2i", 0.2846, 0.0544, 0.451], ["N", "2i", 0.2886, 0.4292, 0.458], ["N", "2i", 0.3213, 0.6699, 0.2973], ["N", "2i", 0.3382, 0.3028, 0.405], ["N", "2i", 0.4636, 0.3562, 0.1424], ["N", "2i", 0.481, 0.7844, 0.1489], ["N", "2i", 0.4842, 0.3204, 0.7742]], "relaxed_in": "r²SCAN+rVV10", "starting_structure": "a measured one from the Crystallography Open Database"}, "values": {"sites": {"C1": {"Vzz_1e21_V_per_m2": -1.07, "asymmetry": 0.93}, "C2": {"Vzz_1e21_V_per_m2": -1.77, "asymmetry": 0.27}, "C3": {"Vzz_1e21_V_per_m2": -1.28, "asymmetry": 0.43}, "C4": {"Vzz_1e21_V_per_m2": 2.11, "asymmetry": 0.56}, "C5": {"Vzz_1e21_V_per_m2": 2.09, "asymmetry": 0.38}, "C6": {"Vzz_1e21_V_per_m2": -1.86, "asymmetry": 0.06}, "H1": {"Vzz_1e21_V_per_m2": 3.45, "asymmetry": 0.2, "isotope": "2H", "quadrupole_coupling_size_MHz": 0.239, "highest_NQR_line_MHz": 0.191}, "H2": {"Vzz_1e21_V_per_m2": 3.12, "asymmetry": 0.22, "isotope": "2H", "quadrupole_coupling_size_MHz": 0.216, "highest_NQR_line_MHz": 0.174}, "H3": {"Vzz_1e21_V_per_m2": 2.93, "asymmetry": 0.2, "isotope": "2H", "quadrupole_coupling_size_MHz": 0.202, "highest_NQR_line_MHz": 0.162}, "H4": {"Vzz_1e21_V_per_m2": 3.24, "asymmetry": 0.17, "isotope": "2H", "quadrupole_coupling_size_MHz": 0.224, "highest_NQR_line_MHz": 0.177}, "H5": {"Vzz_1e21_V_per_m2": 2.1, "asymmetry": 0.23, "isotope": "2H", "quadrupole_coupling_size_MHz": 0.145, "highest_NQR_line_MHz": 0.117}, "H6": {"Vzz_1e21_V_per_m2": 3.03, "asymmetry": 0.22, "isotope": "2H", "quadrupole_coupling_size_MHz": 0.21, "highest_NQR_line_MHz": 0.169}, "H7": {"Vzz_1e21_V_per_m2": 3.38, "asymmetry": 0.17, "isotope": "2H", "quadrupole_coupling_size_MHz": 0.233, "highest_NQR_line_MHz": 0.185}, "H8": {"Vzz_1e21_V_per_m2": 3.13, "asymmetry": 0.19, "isotope": "2H", "quadrupole_coupling_size_MHz": 0.216, "highest_NQR_line_MHz": 0.172}, "H9": {"Vzz_1e21_V_per_m2": 3.02, "asymmetry": 0.21, "isotope": "2H", "quadrupole_coupling_size_MHz": 0.208, "highest_NQR_line_MHz": 0.167}, "O1": {"Vzz_1e21_V_per_m2": -21.3, "asymmetry": 0.84, "isotope": "17O", "quadrupole_coupling_size_MHz": 13.2, "highest_NQR_line_MHz": 3.57}, "O2": {"Vzz_1e21_V_per_m2": -21.3, "asymmetry": 0.81, "isotope": "17O", "quadrupole_coupling_size_MHz": 13.2, "highest_NQR_line_MHz": 3.6}, "O3": {"Vzz_1e21_V_per_m2": -21.4, "asymmetry": 0.83, "isotope": "17O", "quadrupole_coupling_size_MHz": 13.2, "highest_NQR_line_MHz": 3.6}, "O4": {"Vzz_1e21_V_per_m2": -21.4, "asymmetry": 0.8, "isotope": "17O", "quadrupole_coupling_size_MHz": 13.3, "highest_NQR_line_MHz": 3.62}, "N1": {"Vzz_1e21_V_per_m2": -9.57, "asymmetry": 0.52, "Vzz_axis": "at 89° to the line to its nearest atom, an H", "isotope": "14N", "quadrupole_coupling_size_MHz": 4.73, "highest_NQR_line_MHz": 4.16}, "N2": {"Vzz_1e21_V_per_m2": -9.54, "asymmetry": 0.4, "Vzz_axis": "at 79° to the line to its nearest atom, an H", "isotope": "14N", "quadrupole_coupling_size_MHz": 4.71, "highest_NQR_line_MHz": 4.01}, "N3": {"Vzz_1e21_V_per_m2": -1.77, "asymmetry": 0.75, "Vzz_axis": "at 62° to its shortest bond (to O)", "isotope": "14N", "quadrupole_coupling_size_MHz": 0.876, "highest_NQR_line_MHz": 0.822}, "N4": {"Vzz_1e21_V_per_m2": -7.86, "asymmetry": 0.53, "Vzz_axis": "at 89° to the line to its nearest atom, an H", "isotope": "14N", "quadrupole_coupling_size_MHz": 3.88, "highest_NQR_line_MHz": 3.42}, "N5": {"Vzz_1e21_V_per_m2": -10.6, "asymmetry": 0.37, "Vzz_axis": "at 86° to its shortest bond (to C)", "isotope": "14N", "quadrupole_coupling_size_MHz": 5.25, "highest_NQR_line_MHz": 4.42}, "N6": {"Vzz_1e21_V_per_m2": -11.7, "asymmetry": 0.91, "Vzz_axis": "at 62° to the line to its nearest atom, an H", "isotope": "14N", "quadrupole_coupling_size_MHz": 5.77, "highest_NQR_line_MHz": 5.64}, "N7": {"Vzz_1e21_V_per_m2": 10.2, "asymmetry": 0.14, "Vzz_axis": "at 56° to its shortest bond (to C)", "isotope": "14N", "quadrupole_coupling_size_MHz": 5.03, "highest_NQR_line_MHz": 3.94}, "N8": {"Vzz_1e21_V_per_m2": -7.01, "asymmetry": 0.99, "isotope": "14N", "quadrupole_coupling_size_MHz": 3.46, "highest_NQR_line_MHz": 3.45}, "N9": {"Vzz_1e21_V_per_m2": -1.9, "asymmetry": 0.58, "Vzz_axis": "at 62° to its shortest bond (to O)", "isotope": "14N", "quadrupole_coupling_size_MHz": 0.939, "highest_NQR_line_MHz": 0.841}, "N10": {"Vzz_1e21_V_per_m2": -7.77, "asymmetry": 0.5, "Vzz_axis": "at 63° to its shortest bond (to N)", "isotope": "14N", "quadrupole_coupling_size_MHz": 3.84, "highest_NQR_line_MHz": 3.36}, "N11": {"Vzz_1e21_V_per_m2": 5.71, "asymmetry": 0.94, "Vzz_axis": "at 82° to the line to its nearest atom, an H", "isotope": "14N", "quadrupole_coupling_size_MHz": 2.82, "highest_NQR_line_MHz": 2.78}, "N12": {"Vzz_1e21_V_per_m2": -8.65, "asymmetry": 0.34, "Vzz_axis": "at 64° to its shortest bond (to N)", "isotope": "14N", "quadrupole_coupling_size_MHz": 4.28, "highest_NQR_line_MHz": 3.57}, "N13": {"Vzz_1e21_V_per_m2": -8.32, "asymmetry": 0.44, "Vzz_axis": "at 79° to the line to its nearest atom, an H", "isotope": "14N", "quadrupole_coupling_size_MHz": 4.11, "highest_NQR_line_MHz": 3.54}, "N14": {"Vzz_1e21_V_per_m2": -8.83, "asymmetry": 0.5, "Vzz_axis": "at 54° to its shortest bond (to N)", "isotope": "14N", "quadrupole_coupling_size_MHz": 4.37, "highest_NQR_line_MHz": 3.82}, "N15": {"Vzz_1e21_V_per_m2": -8.68, "asymmetry": 0.8, "Vzz_axis": "at 45° to its shortest bond (to N)", "isotope": "14N", "quadrupole_coupling_size_MHz": 4.29, "highest_NQR_line_MHz": 4.08}}}, "ground_state": {"method": "r²SCAN+rVV10", "program": "dft", "energy_above_hull_meV_per_atom": 409, "magnetic_order": "none"}, "notes_on_the_results": {"notes": ["By Löwdin's projections, N5's p orbital along the axis of Vzz holds 1.58 electrons, and the two across it 1.13 each on average; N6's p orbital along the axis of Vzz holds 1.77 electrons, and the two across it 1.17 each on average; N7's p orbital along the axis of Vzz holds 0.96 electrons, and the two across it 1.45 each on average. These counts move charge from anions to cations, so they compare only between sites with like neighbours, and to about 0.03 electron. In our tests such counts followed large changes of a gradient, but not always those of about 10%.", "Where the asymmetry is near 1, Vzz's sign and axis say little.", "The remaining notes are on the crystal's structure and ground state.", "In our tests on crystals of molecules, so narrow a gap in r²SCAN+rVV10 was typically 25 to 40% narrower than HSE06's, which may itself be too narrow."]}, "run_times": {"this_property": ["r²SCAN+rVV10 single point with electric field gradients (68 atoms, 72 k-points): 42 s on 16 vCPUs (Intel Xeon).", "r²SCAN+rVV10 single point (68 atoms, 72 k-points): 71 s on 16 vCPUs (Intel Xeon).", "Together these used 30 vCPU-minutes."]}}